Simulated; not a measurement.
{"material": "amorphous SiO₂/largely crystalline HfO₂ with an oxide layer of 75% Li and 25% Eu", "family": "dipole layers between amorphous silica and largely crystalline hafnia", "design": {"dopant": "Li", "codopant": "Eu", "share": 25}, "added_cations_1e14_per_cm2": {"Eu": 1.81, "Li": 5.44}, "method": "Learned potentials made this structure. NEP89 quenched the two films, and PET-MAD relaxed them, and then, with every mass set to 25 u, melted the middle of the stack at 5000 K, held it at 3200 K for 4.5 ps, cooled it to 1400 K in 9 ps and then to 100 K, and relaxed it. r²SCAN in VASP at 420 eV (PAW, Γ point, dipole correction) then relaxed it for up to 12 steps, towards 0.12 eV/Å. Atoms tagged 0 stayed where the potentials put them, and those tagged 2 moved as one body. A threshold shift is the vacuum step of a blank, which is the same stack with a layer of HfO₂, less this stack's. The learned potential is poor for open 4f shells, so it melted Y in place of Eu, and only the DFT relaxation tells the two apart. There Eu is trivalent, with its 4f electrons held in the core, so their levels are left out of the gap. Our DFT code has no PAW file of Eu, Gd or Yb with 4f in the core, so VASP calculated these cells. The undoped ones are our DFT code's.", "check_against_measurements": "This method missed its check: for six elements, differences between mean shifts were 0.32 V off, where 0.25 was allowed and predicting no change gives 0.44. That supports a large change's direction, and not its size. The other quantities are unchecked. No measured shift was compared for Eu. No measured shift was compared for Li.", "limits": "There is no silicon channel, gate metal or fixed charge, and the layer was put at the interface by hand. The potentials have no explicit long-range electrostatics. PET-MAD's energies favour large dipoles more than r²SCAN's do, so it probably exaggerates differences between layers. The slab's free faces can set its gap. The melt's height is fixed by an assumed volume for each oxide, which the added thickness mostly repeats.", "note": "This is one small glass. Its step scatters from glass to glass by 0.6 to 1.2 V, depending on the layer, so only the mean of many is a prediction. A state's shares are of its weight inside VASP's PAW spheres, and another division would give other shares.", "zero_of_the_shifts": "The blank only adds HfO₂ to HfO₂, which should shift nothing, yet its vacuum step lies 0.26 ± 0.05 V from that of the stack with no layer, for an unknown cause. So the zero of these shifts is unsure by about that much, and those from the blank were mostly more negative than the measured ones.", "threshold_shift_of_all_cells_V": {"mean": -0.708, "standard_error": 0.075, "cells": 128, "mean_from_the_stack_with_no_layer": -0.443}, "r2SCAN": {"vacuum_step_hafnia_less_silica_eV": -1.781, "slab_gap_eV": 3.124, "highest_filled_state_shares": {"O": 0.91, "Si": 0.01, "Hf": 0.06, "Li": 0.03, "Eu": 0.0}, "lowest_empty_state_shares": {"O": 0.17, "Si": 0.0, "Hf": 0.83, "Li": 0.0, "Eu": 0.0}, "threshold_shift_V": 0.163, "largest_force_left_eV_per_angstrom": 0.118, "dopants": {"Eu": {"effective_coordination_number": 5.89, "oxygen_bond_angstrom": 2.317, "share_of_its_oxygens_on_Si": 0.4, "share_of_its_oxygens_on_Hf": 0.7}, "Li": {"effective_coordination_number": 2.82, "oxygen_bond_angstrom": 1.931, "share_of_its_oxygens_on_Si": 0.93, "share_of_its_oxygens_on_Hf": 0.29}}, "Si_O_Si_bridges": 40, "oxygens_on_one_Si": 16, "O_O_bonds": 0}, "structure_from_the_learned_potentials": {"cell_angstrom": [10.5, 10.5, 28.0], "elements": "O O O O O O Si Si O Si Si O Si Si O O O Si O O O O O Si O Si O O O O O O Si O O Si Si Si O Si O O O O Si O O O Si O O Si Si Si O Si O O O Si O Si O O O Si O O O Si O O O Hf O Hf O O Hf O O O O O Hf Hf O O O O O O Hf O Hf O O O O Hf O O O O O O Hf Hf Hf Hf O O Hf O O O Hf Hf O O O Hf O O O Hf Hf Hf O Hf O O O Hf Hf O O Hf O O O O O Hf Li Li Li O O O Li Eu O Li Li O O Eu", "tags": "01001011010111000000111110000110010111011001010100001110001000111111111121122112221212221211211211112221111212112222212221212222212112111211211111111111111111", "positions_angstrom": [[6.141, 8.973, 7.397], [0.697, 3.872, 12.858], [9.391, 1.949, 9.157], [10.166, 5.298, 6.351], [0.747, 7.738, 9.961], [6.963, 2.756, 8.51], [8.345, 3.221, 9.271], [1.227, 0.616, 14.282], [1.742, 6.793, 5.579], [4.33, 8.548, 10.57], [8.683, 5.002, 6.957], [8.823, 0.522, 11.227], [10.381, 3.214, 14.067], [1.44, 6.86, 15.829], [5.403, 3.307, 6.552], [3.148, 7.397, 7.756], [1.824, 9.548, 8.08], [3.17, 6.574, 6.351], [3.683, 3.306, 8.53], [4.172, 9.455, 9.147], [5.821, 8.859, 11.158], [9.167, 2.347, 13.298], [9.189, 6.177, 10.964], [3.855, 2.955, 10.151], [4.296, 6.922, 10.292], [0.199, 6.823, 6.102], [8.494, 9.266, 6.673], [4.538, 7.1, 5.623], [6.724, 8.22, 5.102], [4.427, 1.536, 10.563], [3.015, 5.046, 12.642], [7.877, 6.436, 6.736], [0.592, 8.653, 8.667], [2.406, 3.117, 10.933], [10.077, 9.801, 9.151], [9.062, 0.425, 9.63], [0.221, 6.718, 11.131], [6.845, 0.187, 14.425], [7.638, 0.006, 8.912], [7.988, 5.21, 11.469], [5.812, 9.523, 13.996], [3.407, 5.007, 6.603], [8.854, 4.558, 8.531], [1.161, 5.416, 10.823], [5.357, 8.448, 6.04], [7.866, 4.873, 13.009], [4.016, 9.436, 6.382], [0.634, 10.032, 15.311], [8.147, 7.855, 5.891], [7.968, 3.675, 6.272], [6.979, 1.038, 6.564], [7.304, 10.127, 7.385], [3.67, 5.513, 14.03], [5.255, 5.632, 10.06], [6.224, 1.654, 14.054], [4.506, 4.257, 7.519], [0.11, 7.644, 7.504], [5.345, 5.358, 8.432], [8.307, 10.46, 13.708], [3.329, 9.028, 7.831], [9.567, 7.525, 5.123], [6.842, 2.643, 6.9], [8.052, 3.688, 10.775], [0.357, 0.352, 12.886], [3.232, 9.048, 11.594], [9.301, 0.796, 12.75], [4.755, 4.231, 10.688], [1.434, 5.653, 16.981], [6.641, 5.986, 10.858], [1.826, 4.351, 11.805], [0.443, 7.404, 12.541], [2.55, 6.539, 14.731], [10.369, 3.654, 22.896], [3.302, 9.493, 17.67], [6.744, 2.754, 19.084], [10.368, 10.344, 21.371], [5.118, 9.226, 21.083], [6.73, 0.207, 19.097], [6.841, 4.221, 17.655], [5.117, 6.504, 20.884], [5.118, 3.974, 21.074], [6.866, 3.655, 22.893], [3.445, 2.75, 18.987], [8.618, 9.229, 21.078], [5.035, 1.605, 18.669], [6.868, 5.093, 21.364], [10.37, 6.46, 22.836], [10.366, 1.211, 22.848], [5.288, 2.959, 17.002], [1.617, 9.224, 21.079], [10.315, 2.419, 18.996], [3.304, 5.468, 19.178], [1.617, 7.752, 22.468], [1.968, 8.057, 16.883], [6.166, 7.866, 12.967], [8.619, 3.979, 21.082], [6.978, 7.891, 19.078], [8.541, 8.12, 17.056], [9.068, 10.448, 17.895], [5.164, 6.942, 18.804], [5.125, 1.253, 20.887], [8.618, 6.507, 20.881], [3.365, 8.9, 22.898], [6.905, 5.4, 19.287], [10.497, 7.42, 15.496], [4.17, 0.672, 16.926], [7.084, 9.373, 17.569], [1.618, 2.505, 22.472], [8.682, 6.782, 18.705], [5.117, 7.753, 22.471], [4.954, 6.432, 13.725], [7.003, 0.112, 16.03], [10.37, 5.091, 21.365], [3.368, 6.458, 22.84], [1.622, 6.502, 20.882], [10.366, 8.902, 22.895], [3.368, 10.338, 21.37], [10.395, 9.134, 16.948], [6.867, 6.461, 22.839], [6.868, 8.902, 22.896], [8.619, 1.259, 20.887], [1.708, 1.706, 18.753], [1.62, 3.972, 21.078], [10.419, 5.312, 19.134], [3.369, 3.652, 22.895], [3.369, 5.09, 21.365], [8.617, 7.757, 22.466], [5.119, 2.507, 22.469], [3.37, 1.21, 22.839], [8.464, 1.623, 18.772], [1.614, 1.252, 20.89], [5.304, 5.63, 17.302], [1.357, 10.42, 17.904], [6.868, 10.345, 21.372], [10.226, 4.042, 17.32], [10.48, 7.925, 18.723], [8.535, 5.408, 17.257], [8.618, 2.506, 22.473], [3.304, 7.977, 19.082], [8.491, 2.911, 17.212], [6.872, 1.212, 22.847], [1.539, 3.046, 17.24], [5.154, 8.584, 17.422], [1.661, 6.754, 18.828], [2.068, 8.184, 12.635], [3.311, 0.454, 11.82], [5.703, 0.269, 10.098], [9.982, 4.236, 15.241], [0.782, 2.088, 14.803], [7.911, 7.575, 13.551], [8.575, 5.942, 14.336], [4.343, 1.925, 15.06], [2.811, 0.688, 14.01], [7.353, 3.114, 13.258], [9.714, 8.101, 13.737], [3.496, 0.176, 19.3], [3.811, 4.185, 14.986], [3.444, 4.287, 17.3]]}, "structure_after_r2SCAN": {"cell_angstrom": [10.5, 10.5, 28.0], "elements": "O O O O O O Si Si O Si Si O Si Si O O O Si O O O O O Si O Si O O O O O O Si O O Si Si Si O Si O O O O Si O O O Si O O Si Si Si O Si O O O Si O Si O O O Si O O O Si O O O Hf O Hf O O Hf O O O O O Hf Hf O O O O O O Hf O Hf O O O O Hf O O O O O O Hf Hf Hf Hf O O Hf O O O Hf Hf O O O Hf O O O Hf Hf Hf O Hf O O O Hf Hf O O Hf O O O O O Hf Li Li Li O O O Li Eu O Li Li O O Eu", "tags": "01001011010111000000111110000110010111011001010100001110001000111111111121122112221212221211211211112221111212112222212221212222212112111211211111111111111111", "positions_angstrom": [[6.141, 8.973, 7.397], [0.705, 4.002, 12.695], [9.391, 1.949, 9.157], [10.166, 5.298, 6.351], [0.79, 7.763, 9.962], [6.963, 2.756, 8.51], [8.347, 3.218, 9.262], [1.47, 0.699, 14.117], [1.742, 6.793, 5.579], [4.399, 8.545, 10.532], [8.683, 5.002, 6.957], [8.872, 0.48, 11.238], [10.502, 3.267, 13.925], [1.501, 7.026, 15.643], [5.403, 3.307, 6.552], [3.148, 7.397, 7.756], [1.824, 9.548, 8.08], [3.17, 6.574, 6.351], [3.683, 3.306, 8.53], [4.172, 9.455, 9.147], [5.931, 8.882, 10.992], [9.328, 2.319, 13.207], [9.233, 6.138, 10.856], [3.929, 2.93, 10.133], [4.351, 6.916, 10.29], [0.199, 6.823, 6.102], [8.494, 9.266, 6.673], [4.538, 7.1, 5.623], [6.724, 8.22, 5.102], [4.522, 1.515, 10.521], [3.002, 5.242, 12.443], [7.877, 6.436, 6.736], [0.592, 8.653, 8.667], [2.5, 3.101, 10.943], [10.077, 9.801, 9.151], [9.066, 0.42, 9.628], [0.276, 6.642, 11.025], [6.969, 0.182, 14.203], [7.638, 0.006, 8.912], [8.042, 5.222, 11.451], [6.038, 9.449, 13.775], [3.407, 5.007, 6.603], [8.854, 4.558, 8.531], [1.19, 5.36, 10.575], [5.357, 8.448, 6.04], [7.961, 4.821, 12.98], [4.016, 9.436, 6.382], [0.979, 10.199, 15.269], [8.147, 7.855, 5.891], [7.968, 3.675, 6.272], [6.979, 1.038, 6.564], [7.304, 10.127, 7.385], [3.736, 5.607, 13.82], [5.294, 5.623, 10.056], [6.424, 1.601, 13.612], [4.506, 4.257, 7.519], [0.11, 7.644, 7.504], [5.345, 5.358, 8.432], [8.543, 10.418, 13.774], [3.329, 9.028, 7.831], [9.567, 7.525, 5.123], [6.842, 2.643, 6.9], [8.038, 3.682, 10.768], [0.517, 0.316, 12.801], [3.361, 9.006, 11.632], [9.459, 0.755, 12.725], [4.839, 4.204, 10.677], [1.404, 5.822, 16.791], [6.677, 6.01, 10.874], [1.868, 4.4, 11.656], [0.555, 7.209, 12.476], [2.657, 6.629, 14.606], [10.418, 3.896, 22.652], [3.318, 9.69, 17.474], [6.79, 2.964, 18.877], [10.416, 10.586, 21.127], [5.166, 9.468, 20.839], [6.784, 0.417, 18.866], [6.897, 4.429, 17.451], [5.166, 6.746, 20.64], [5.167, 4.216, 20.83], [6.914, 3.897, 22.65], [3.498, 2.955, 18.763], [8.666, 9.471, 20.834], [5.078, 1.816, 18.454], [6.916, 5.335, 21.12], [10.418, 6.702, 22.592], [10.414, 1.453, 22.604], [5.398, 3.131, 16.786], [1.665, 9.466, 20.835], [10.351, 2.583, 18.77], [3.353, 5.703, 18.937], [1.665, 7.994, 22.224], [2.065, 8.176, 16.721], [6.316, 7.805, 12.722], [8.667, 4.221, 20.838], [7.013, 8.098, 18.828], [8.571, 8.327, 16.824], [9.061, 10.67, 17.576], [5.182, 7.164, 18.57], [5.174, 1.495, 20.643], [8.666, 6.749, 20.637], [3.413, 9.142, 22.654], [6.976, 5.62, 19.061], [10.585, 7.65, 15.291], [4.112, 0.903, 16.749], [7.113, 9.567, 17.349], [1.666, 2.747, 22.228], [8.715, 6.984, 18.461], [5.165, 7.995, 22.227], [5.047, 6.475, 13.541], [6.821, 0.324, 15.821], [10.418, 5.333, 21.121], [3.417, 6.7, 22.596], [1.67, 6.744, 20.638], [10.414, 9.144, 22.651], [3.416, 10.58, 21.126], [10.44, 9.332, 16.763], [6.915, 6.703, 22.595], [6.916, 9.144, 22.652], [8.667, 1.501, 20.643], [1.763, 1.882, 18.528], [1.668, 4.214, 20.834], [10.451, 5.523, 18.939], [3.417, 3.894, 22.651], [3.417, 5.332, 21.121], [8.665, 7.999, 22.222], [5.168, 2.749, 22.225], [3.419, 1.452, 22.595], [8.492, 1.821, 18.535], [1.662, 1.494, 20.646], [5.37, 5.835, 17.095], [1.347, 10.542, 17.849], [6.916, 10.587, 21.128], [10.276, 4.207, 17.157], [10.514, 8.11, 18.475], [8.592, 5.604, 17.027], [8.666, 2.748, 22.229], [3.337, 8.208, 18.907], [8.521, 3.119, 17.017], [6.92, 1.454, 22.603], [1.548, 3.198, 17.036], [5.166, 8.802, 17.233], [1.719, 6.96, 18.604], [2.211, 7.969, 12.56], [3.49, 0.405, 11.833], [5.794, 0.227, 10.07], [10.09, 4.285, 15.1], [1.037, 2.2, 14.562], [8.065, 7.513, 13.254], [8.735, 5.942, 14.243], [4.609, 2.012, 14.808], [3.037, 0.757, 13.764], [7.525, 3.008, 12.797], [9.808, 8.093, 13.52], [3.55, 0.395, 19.086], [3.901, 4.251, 14.711], [3.474, 4.452, 17.018]]}, "run_times": ["melt and quench of 2 cells with the learned potential PET-MAD, 64 runs (158 atoms): 2,385 to 8,023 s each on 4 vCPUs (AMD EPYC, Intel Xeon).", "r²SCAN relaxation in VASP, 128 runs (158 atoms): 841 to 3,343 s each on 16 vCPUs (AMD EPYC, Intel Xeon).", "HSE06 single point in VASP, 4 runs (158 atoms): 1,158 to 1,667 s each on 16 vCPUs (AMD EPYC, Intel Xeon)."]}